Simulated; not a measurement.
{"formula": "Rb3HgNi2F9", "space_group": "P-3m1", "property": "effective masses", "method": {"name": "r²SCAN+U without spin–orbit coupling or phonons, as the bare bands' conductivity masses, averaged over each edge's carriers at 300 K", "program": "The DFT code and BoltzTraP2 26.3.1"}, "notes": ["A carrier's mass is the harmonic mean over directions.", "The distance to the next band is the least at one k-point, among the states within 0.1 eV of the edge.", "Spin–orbit coupling on its heavy atoms can change the masses markedly.", "The moments are held in their order, which a real crystal may have lost at 300 K. Another order, even of nearly the same energy, can halve or double a heavy mass.", "These masses can depend strongly on the U, and with the same U two codes differed by a quarter in one of our tests. Real carriers in such a crystal may hop as small polarons, which are left out.", "The remaining notes are on the crystal's structure and ground state.", "In our tests on five chlorides and bromides, the gap in r²SCAN with a U was up to 1.5 eV too narrow. We have tested no fluoride, whose gap may be several eV too narrow.", "r²SCAN+U can choose the wrong magnetic order, or give one to a crystal that really has none."], "caution": "Some of these results are doubtful; see the notes after them.", "structure": {"cell": {"a": 5.948, "c": 7.353}, "sites": [["Rb", "1a", 0, 0, 0], ["Rb", "2d", "1/3", "2/3", 0.3297], ["Hg", "1b", 0, 0, 0.5], ["Ni", "2d", "1/3", "2/3", 0.8482], ["F", "3e", 0.5, 0, 0], ["F", "6i", 0.1773, 0.8227, 0.6857]], "relaxed_in": "r²SCAN+U (U = 2.4 eV on Ni)", "starting_structure": "a calculated one from the Alexandria database"}, "values": {"electron_mass_mₑ": 0.73, "electron_masses_by_direction_mₑ": {"in the ab plane": 0.7, "along c": 0.8}, "electron_density_of_states_mass_mₑ": 0.7, "effective_density_of_conduction_states_at_300_K_per_cm3": 1.5e+19, "conduction_bottom_at": "Γ", "distance_to_the_next_conduction_band_of_its_spin_eV": 1.86, "hole_mass_mₑ": 4.6, "hole_masses_by_direction_mₑ": {"in the ab plane": 4.3, "along c": 5.1}, "hole_density_of_states_mass_mₑ": 11, "effective_density_of_valence_states_at_300_K_per_cm3": 9.4e+20, "valence_top_at": "K", "distance_to_the_next_valence_band_of_its_spin_eV": 0.0}, "ground_state": {"method": "r²SCAN+U", "program": "dft", "energy_above_hull_meV_per_atom": 2, "magnetic_order": "antiferromagnetic"}, "notes_on_the_results": {"notes": ["HSE06 puts the valence top at L, so the holes' masses may differ from these."], "on_the_method": {"known_error": "We have no test on magnets or on bands as narrow as its holes', whose masses depend strongly on the functional and the U, and whose real carriers often hop as small polarons."}}, "run_times": {"this_property": ["r²SCAN+U single point with band energies, 5 runs (15 atoms, 240 k-points, spin-polarised): from 24 s (bands at 38 k-points) to 2.5 min (bands at 320 k-points) on 16 vCPUs (Intel Xeon), summing to 6.3 min.", "BoltzTraP2, band interpolation and Boltzmann transport (15 atoms, 12 bands, 486 irreducible k-points): 6 s on 4 vCPUs (AMD EPYC).", "Together these used 1.7 vCPU-hours."]}}